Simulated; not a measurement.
{"formula": "Bi2MgCrO6", "space_group": "P-1", "property": "Bader charges", "method": {"name": "r²SCAN+U (U = 1 eV on Cr), with Bader's analysis of the density", "program": "our DFT code", "known_error": "In our tests on over 100 crystals, our DFT code's and VASP's mean charges of an element differed by 0.01 e in the median, and by about 0.3 e at most, in perchlorates, where our DFT code's match a calculation with all the electrons."}, "notes": ["A Bader charge is not an oxidation state: in a salt it's usually smaller, and in an alloy it also counts how the atoms share the space.", "Our own script averages the atoms' charges, and gives any maximum of the density on a bond between two like atoms of a non-metal or metalloid to those atoms.", "Electrons between the atoms, as in an electride, count as an atom's unless the density has a maximum there.", "The values leave out spin–orbit coupling.", "The remaining notes are on the crystal's structure and ground state.", "r²SCAN+U can choose the wrong magnetic order, or give one to a crystal that really has none.", "With a U, an order of the d orbitals can distort a crystal far more than it really does."], "caution": "The crystal's structure or ground state is in some doubt; see the notes after the results.", "structure": {"cell": {"a": 5.43, "b": 5.458, "c": 5.502, "alpha": 60.74, "beta": 89.56, "gamma": 60.27}, "sites": [["Bi", "2i", 0.2213, 0.5222, 0.7178], ["Mg", "1a", 0, 0, 0], ["Cr", "1f", 0.5, 0, 0.5], ["O", "2i", 0.199, 0.4909, 0.3122], ["O", "2i", 0.1994, 0.9964, 0.3195], ["O", "2i", 0.352, 0.9278, 0.819]], "relaxed_in": "r²SCAN+U (U = 1 eV on Cr)", "starting_structure": "a calculated one from the Alexandria database"}, "values": {"mean_charges_e": {"Bi": 1.96, "Mg": 1.76, "Cr": 2.06, "O": -1.29}, "mean_basin_volumes_Å3": {"Bi": 16.9, "Mg": 4.5, "Cr": 6.7, "O": 12.1}}, "ground_state": {"method": "r²SCAN+U", "program": "our DFT code", "energy_above_hull_meV_per_atom": 89, "magnetic_order": "ferromagnetic", "kind_of_order_is_decided_in_this_method": false}, "notes_on_the_results": {"notes": ["The remaining notes are on the crystal's structure and ground state.", "The crystal's relaxation began in space group C2/m with 10 atoms in the primitive cell, and didn't keep that symmetry.", "The magnetic order is undecided, since the lowest states are too close to rank with confidence.", "The crystal comes out as a metal with its U, which suits insulators: a U favours moments, and an order of charges or orbitals that would open a gap can be missed.", "Spin–orbit coupling takes the ground state's density of states at the Fermi level from 0.07 to 0.09 per eV per atom."]}, "run_times": {"this_property": ["Our DFT code, r²SCAN+U single point with Bader charges (20 atoms, 450 k-points, spin-polarised): 2.3 min on 16 vCPUs (AMD EPYC)."]}}